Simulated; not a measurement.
{"material": "P6₃/mmc PtSn(10-10) on P6₃/mmc La(0001)", "family": "joints between two conductors", "design": {"substrate": "La", "film": "PtSn", "fit": 1}, "method": "One abrupt interface between two stoichiometric slabs in vacuum, at 0 K, with the film strained to the substrate. Indices are on the axes of each space group's standard setting. Each crystal was relaxed beforehand in r²SCAN+rVV10 in VASP. The learned potential PET-MAD ranked its faces and endings, and with D3 chose the arrangement, and but for magnetic metals and some other magnets set the film's thinning and inner displacements and each slab's far face, which DFT holds as they are. r²SCAN+rVV10 in our DFT code (PAW, 480 eV, dipole correction) relaxed up to 6 Å on each side of the interface, and the same atoms of each slab alone, for up to three pairs of endings. The values are those of the pair with the highest work of separation less the cost of its two cuts, which is the potential's less what the bare slabs gain in DFT.", "check_against_measurements": {"summary": "The works were compared with published values for 30 pairs. The 6 pairs of solid elements, whose values rest on estimated surface energies, were 0.27 J/m² off (root mean square), but the 24 of a metal on a carbide, nitride or boride, mostly measured as liquid drops and then raised by 28% (the median by which the solid metals' calculated surface energies exceed their liquids' measured surface tensions), were 1.3 J/m² too high on average, and their differences hardly beat predicting none (1.15 against 1.26 J/m²). The work functions of 41 faces, nearly all of elements, were 0.31 eV off, and 0.11 eV too low on average. Works between other compounds, and the distance, are unchecked. About a fifth of the library was added after this comparison: most of its magnets, ordered alloys and semimetals, every crystal of over 24 atoms, and those with Pr, Nd or a noble gas.", "properties": {"work of separation": {"bar": "missed, with an error in a change of 1.18 J/m², against a bar of 0.45 and 1.44 for predicting no change", "least_change_taken_as_resolved": "1.45 J/m²"}, "contact potential": {"bar": "missed, with an error in a change of 0.41 eV, against a bar of 0.30 and 0.82 for predicting no change", "least_change_taken_as_resolved": "0.45 eV"}}}, "warnings": ["Nothing tests how far the two crystals would react in time, or whether this interface could be grown. Other faces, endings or oxygen contents can give very different values."], "caution": "Some of these results are doubtful; see the notes after them.", "substrate": {"formula": "La", "space_group": "P6_3/mmc", "lattice_lengths_A": [3.75, 3.75, 11.956], "face": "(0001)", "cells_in_the_ending": 1, "outer_planes_before_relaxing": "La, La at 3.0 Å", "bare_work_function_eV": 3.38}, "film": {"formula": "PtSn", "space_group": "P6_3/mmc", "lattice_lengths_A": [4.128, 4.128, 5.466], "face": "(10-10)", "cells_in_the_ending": 1, "outer_planes_before_relaxing": "Sn, Pt₂ at 1.2 Å, Sn at 2.4 Å", "on_the_relaxed_bare_face": "each element's outermost atom lies at a depth of 0.0 Å for Sn and 1.1 Å for Pt", "note": "The lattice lengths are the unstrained crystal's, and the bare levels the strained film's.", "bare_work_function_eV": 4.51}, "fit": "6 cells of PtSn(10-10) on 11 of La(0001), with [2-423] along [5-4-10], in 134.0 Å² and 140 atoms; the film is strained by +0.4% and −1.4% in the plane and +0.8% along its normal", "values": {"work_of_separation_J_per_m2": 2.65, "shortest_distance_across_A": 3.02, "contact_potential_eV": 1.13}, "standard_errors": {}, "definitions": {"work_of_separation_J_per_m2": "The energy to part the interface into two relaxed slabs, with the film still strained.", "shortest_distance_across_A": "The shortest distance between an atom of the substrate and one of the film.", "contact_potential_eV": "The film's work function less the substrate's, on the bare faces that join."}, "search": ["the learned potential PET-MAD, with D3's dispersion, relaxed 32 placings, and has a work of separation of 2.67 J/m² for this one", "La ends, before relaxing and in one cell of its face, in La, La at 3.0 Å", "PtSn ends, before relaxing and in one cell of its face, in Sn, Pt₂ at 1.2 Å, Sn at 2.4 Å"], "other_endings": [], "bonding": "shortest distance across 3.02 Å (Sn–La, the film's atom first); contacts within 1.17 times their covalent radii and 0.7 Å of both atoms' shortest: Sn–La 20.2 per nm² at 3.02–3.72 Å, Pt–La 23.1 per nm² at 3.21–3.82 Å", "structure": {"cell_A": [[-1.875, 9.743, 0.0], [-13.126, -3.248, 0.0], [0.0, 0.0, 38.4]], "symbols": "La La La La La La La La La La La La La La La La La La La La La La La La La La La La La La La La La La La La La La La La La La La La Sn Pt Pt Sn Sn Pt Pt Sn Sn Pt Pt Sn Sn Pt Pt Sn Sn Pt Pt Sn Sn Pt Pt Sn Sn Pt Pt Sn Sn Pt Pt Sn Sn Pt Pt Sn Sn Pt Pt Sn Sn Pt Pt Sn Sn Pt Pt Sn Sn Pt Pt Sn Sn Pt Pt Sn Sn Pt Pt Sn Sn Pt Pt Sn Sn Pt Pt Sn Sn Pt Pt Sn Sn Pt Pt Sn Sn Pt Pt Sn Sn Pt Pt Sn Sn Pt Pt Sn Sn Pt Pt Sn Sn Pt Pt Sn", "substrate_atoms": 44, "positions_from_the_learned_potential_A": [[-11.25, 2.16, 7.53], [-11.24, -0.01, 10.3], [-8.96, 1.09, 13.24], [-11.09, 0.33, 15.69], [-13.12, 5.41, 7.53], [-13.11, 3.24, 10.3], [-11.15, 4.57, 13.39], [-12.78, 3.35, 16.71], [-7.5, 2.16, 7.53], [-7.49, -0.01, 10.3], [-5.35, 0.42, 13.15], [-7.78, 1.08, 16.72], [-9.37, 5.41, 7.53], [-9.36, 3.24, 10.3], [-7.11, 4.24, 13.34], [-9.31, 3.96, 15.74], [-9.37, -1.09, 7.53], [-11.24, 6.48, 10.3], [-8.83, 7.51, 14.27], [-11.28, 7.07, 16.68], [-3.75, 2.16, 7.53], [-3.74, -0.01, 10.3], [-1.74, 1.3, 13.42], [-4.72, 8.84, 16.61], [-5.62, 5.41, 7.53], [-5.61, 3.24, 10.3], [-3.59, 4.02, 13.12], [-4.86, 2.0, 15.75], [-5.62, -1.09, 7.53], [-7.49, 6.48, 10.3], [-5.3, 7.68, 13.41], [-6.14, 5.24, 16.7], [-13.12, -1.09, 7.53], [-14.99, 6.48, 10.3], [-10.9, -2.09, 13.11], [-14.53, 6.27, 15.62], [-1.87, 5.41, 7.53], [-1.86, 3.24, 10.3], [-12.94, 1.27, 13.35], [-1.28, 2.82, 16.69], [-3.75, 8.65, 7.53], [-3.74, 6.48, 10.3], [-1.71, 7.52, 13.25], [-2.94, 5.62, 15.67], [-5.49, 6.8, 30.87], [-5.01, 4.35, 29.78], [-7.54, 5.45, 29.79], [-9.56, 4.09, 28.62], [-6.28, 4.91, 27.45], [-4.24, 6.26, 26.25], [-6.74, 7.35, 26.25], [-8.78, 5.99, 25.05], [-5.49, 6.81, 23.88], [-5.02, 4.37, 22.69], [-7.53, 5.44, 22.69], [-9.54, 4.1, 21.41], [-6.26, 4.89, 20.35], [-4.27, 6.29, 19.07], [-6.7, 7.34, 19.2], [-8.74, 6.12, 18.06], [-2.05, 0.85, 30.87], [-3.45, 8.14, 29.78], [-4.11, -0.5, 29.79], [-7.99, 7.88, 28.62], [-4.71, 8.7, 27.45], [-0.81, 0.3, 26.25], [-3.3, 1.39, 26.25], [-5.34, 0.04, 25.05], [-2.06, 0.85, 23.88], [-3.45, 8.16, 22.69], [-4.08, -0.5, 22.69], [-8.0, 7.89, 21.53], [-4.69, 8.72, 20.34], [-0.85, 0.32, 19.02], [-3.29, 1.37, 19.02], [-5.36, -0.06, 18.17], [-7.06, 3.01, 30.87], [-6.57, 0.57, 29.78], [-9.11, 1.67, 29.79], [-11.12, 0.3, 28.62], [-7.84, 1.12, 27.45], [-5.81, 2.47, 26.25], [-8.31, 3.56, 26.25], [-10.34, 2.2, 25.05], [-7.06, 3.02, 23.88], [-6.59, 0.59, 22.7], [-9.09, 1.67, 22.68], [-11.12, 0.31, 21.45], [-7.85, 1.16, 20.34], [-5.85, 2.46, 19.06], [-8.23, 3.63, 18.99], [-10.3, 2.21, 18.21], [-12.06, 5.18, 30.87], [-11.57, 2.73, 29.78], [-14.11, 3.83, 29.79], [-2.99, 5.72, 28.62], [-12.84, 3.29, 27.45], [-10.81, 4.63, 26.25], [-13.31, 5.72, 26.25], [-2.21, 7.62, 25.05], [-12.06, 5.18, 23.88], [-11.58, 2.75, 22.67], [-14.09, 3.83, 22.67], [-2.98, 5.72, 21.46], [-12.82, 3.31, 20.31], [-10.8, 4.69, 18.99], [-13.26, 5.71, 19.01], [-2.24, 7.62, 18.11], [-8.62, -0.78, 30.87], [-10.01, 6.52, 29.78], [-10.67, -2.12, 29.79], [-14.56, 6.26, 28.62], [-11.28, 7.07, 27.45], [-7.37, -1.32, 26.25], [-9.87, -0.23, 26.25], [-11.9, -1.59, 25.05], [-8.62, -0.77, 23.88], [-10.03, 6.52, 22.69], [-10.66, -2.13, 22.68], [-14.56, 6.26, 21.43], [-11.3, 7.06, 20.33], [-7.41, -1.31, 19.2], [-9.82, -0.25, 19.04], [-11.91, -1.58, 18.16], [-13.62, 1.39, 30.87], [-13.14, -1.06, 29.78], [-2.54, 3.29, 29.79], [-4.56, 1.93, 28.62], [-1.28, 2.74, 27.45], [-12.37, 0.85, 26.25], [-1.74, 5.18, 26.25], [-3.78, 3.83, 25.05], [-13.62, 1.39, 23.88], [-13.15, -1.05, 22.67], [-2.53, 3.28, 22.67], [-4.56, 1.93, 21.45], [-1.28, 2.74, 20.32], [-12.4, 0.87, 19.06], [-1.7, 5.19, 19.04], [-3.8, 3.83, 18.21]], "relaxed_positions_A": [[-11.25, 2.16, 7.53], [-11.24, -0.01, 10.3], [-9.21, 1.02, 13.3], [-11.22, 0.37, 15.88], [-13.12, 5.41, 7.53], [-13.11, 3.24, 10.3], [-11.3, 4.47, 13.34], [-12.94, 3.34, 16.94], [-7.5, 2.16, 7.53], [-7.49, -0.01, 10.3], [-5.55, 0.88, 13.1], [-7.88, 1.02, 16.95], [-9.37, 5.41, 7.53], [-9.36, 3.24, 10.3], [-7.28, 4.33, 13.35], [-9.42, 4.03, 15.89], [-9.37, -1.09, 7.53], [-11.24, 6.48, 10.3], [-8.97, 7.63, 13.98], [-11.38, 7.04, 16.93], [-3.75, 2.16, 7.53], [-3.74, -0.01, 10.3], [-1.86, 1.2, 13.34], [-4.84, 8.96, 16.67], [-5.62, 5.41, 7.53], [-5.61, 3.24, 10.3], [-3.72, 4.14, 13.09], [-4.95, 1.99, 15.92], [-5.62, -1.09, 7.53], [-7.49, 6.48, 10.3], [-5.47, 7.58, 13.29], [-6.27, 5.44, 16.88], [-13.12, -1.09, 7.53], [-14.99, 6.48, 10.3], [-11.02, -2.19, 13.27], [-14.68, 6.35, 15.79], [-1.87, 5.41, 7.53], [-1.86, 3.24, 10.3], [-13.2, 1.21, 13.28], [-1.41, 2.82, 16.92], [-3.75, 8.65, 7.53], [-3.74, 6.48, 10.3], [-1.8, 7.44, 13.11], [-3.12, 5.69, 15.78], [-5.61, 6.83, 31.1], [-5.12, 4.38, 30.01], [-7.66, 5.48, 30.01], [-9.67, 4.12, 28.85], [-6.39, 4.94, 27.68], [-4.36, 6.28, 26.48], [-6.86, 7.37, 26.47], [-8.89, 6.02, 25.28], [-5.61, 6.83, 24.11], [-5.14, 4.39, 22.91], [-7.64, 5.46, 22.92], [-9.66, 4.12, 21.62], [-6.38, 4.88, 20.55], [-4.4, 6.31, 19.33], [-6.82, 7.35, 19.45], [-8.85, 6.1, 18.31], [-2.17, 0.87, 31.1], [-3.56, 8.17, 30.01], [-4.22, -0.47, 30.01], [-8.11, 7.91, 28.85], [-4.83, 8.72, 27.68], [-0.92, 0.33, 26.48], [-3.42, 1.42, 26.47], [-5.45, 0.06, 25.28], [-2.17, 0.88, 24.11], [-3.57, 8.19, 22.9], [-4.2, -0.47, 22.9], [-8.12, 7.92, 21.76], [-4.8, 8.77, 20.53], [-0.97, 0.37, 19.24], [-3.4, 1.44, 19.2], [-5.43, -0.07, 18.36], [-7.17, 3.04, 31.1], [-6.69, 0.59, 30.01], [-9.22, 1.69, 30.01], [-11.23, 0.33, 28.85], [-7.95, 1.15, 27.68], [-5.92, 2.5, 26.48], [-8.42, 3.58, 26.47], [-10.45, 2.23, 25.28], [-7.17, 3.04, 24.11], [-6.7, 0.62, 22.91], [-9.21, 1.69, 22.9], [-11.24, 0.33, 21.64], [-7.98, 1.17, 20.54], [-5.98, 2.45, 19.25], [-8.35, 3.62, 19.22], [-10.41, 2.23, 18.34], [-12.17, 5.2, 31.1], [-11.69, 2.76, 30.01], [-14.22, 3.86, 30.01], [-3.11, 5.74, 28.85], [-12.95, 3.31, 27.68], [-10.92, 4.66, 26.48], [-13.42, 5.75, 26.47], [-2.33, 7.64, 25.28], [-12.17, 5.21, 24.11], [-11.7, 2.78, 22.87], [-14.2, 3.86, 22.9], [-3.09, 5.74, 21.67], [-12.96, 3.33, 20.51], [-10.94, 4.69, 19.2], [-13.41, 5.71, 19.18], [-2.43, 7.68, 18.26], [-8.73, -0.75, 31.1], [-10.12, 6.55, 30.01], [-10.78, -2.1, 30.01], [-14.67, 6.28, 28.85], [-11.39, 7.1, 27.68], [-7.48, -1.29, 26.48], [-9.98, -0.21, 26.47], [-12.02, -1.56, 25.28], [-8.73, -0.75, 24.11], [-10.15, 6.54, 22.89], [-10.77, -2.1, 22.9], [-14.67, 6.29, 21.63], [-11.44, 7.08, 20.53], [-7.52, -1.29, 19.4], [-9.94, -0.22, 19.23], [-12.02, -1.55, 18.33], [-13.73, 1.41, 31.1], [-13.25, -1.03, 30.01], [-2.66, 3.32, 30.01], [-4.67, 1.95, 28.85], [-1.39, 2.77, 27.68], [-12.48, 0.87, 26.48], [-1.86, 5.21, 26.47], [-3.89, 3.85, 25.28], [-13.73, 1.42, 24.11], [-13.27, -1.01, 22.89], [-2.64, 3.3, 22.89], [-4.67, 1.96, 21.64], [-1.4, 2.8, 20.51], [-12.52, 0.91, 19.23], [-1.84, 5.22, 19.2], [-3.97, 3.89, 18.34]], "largest_force_eV_per_A": 0.072}, "notes_on_the_results": {"warnings": ["The joined cell has rearranged, moving an atom of La in La by 1.7 Å, and another search could end elsewhere.", "In the joined cell, through much of the slab of La, some distances between neighbours have changed by about 0.3 Å beyond any strain, so it may no longer have the structure that is named."]}, "run_times": ["structure search with the learned potential PET-MAD and D3 (140 atoms): 329 s on 16 vCPUs (AMD EPYC).", "r²SCAN+rVV10 relaxation of a slab in our DFT code, 2 runs (96 to 140 atoms): 168 to 1,754 s each on 16 vCPUs (Intel Xeon).", "r²SCAN+rVV10 single point of a slab in our DFT code (140 atoms): 378 s on 60 vCPUs (Intel Xeon).", "r²SCAN+rVV10 relaxation of a slab in our DFT code (44 atoms): 140 s on 16 vCPUs (AMD EPYC).", "r²SCAN+rVV10 single point of a slab in our DFT code (44 atoms): 200 s on 16 vCPUs (AMD EPYC).", "r²SCAN+rVV10 single point of a slab in our DFT code (96 atoms): 119 s on 16 vCPUs (Intel Xeon)."]}